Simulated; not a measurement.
{"subject": "A step of wet etching: the Si–Si bond of SiF₃–SiF₃, attacked in water by HF₂⁻, with 3 further water molecules", "context": "The cluster is a free molecule that stands for one site of silicon, with no lattice to hold it. The etchant is met in buffered and dilute HF. Clusters and etchants are crossed systematically, so this needn't be a workable etch, and one step's rate isn't a film's etch rate.", "cluster_smiles": "F[Si:1](F)(F)[Si:2](F)(F)F", "etchant_smiles": "[F-:3].F", "numbered_atoms": "1 is the centre, 2 leaves it, and 3 or an atom like it attacks. Protons on N, O, S and halogens are free to move, so the names are of the starting forms.", "total_charge": -1, "method": {"search": "A learned potential (OrbMol-v2), with a correction for the solvent that we fitted to DFT, searched at random for the complexes, intermediates and saddles, with protons passing directly or by way of the other molecules. It kept only paths on which the named etchant breaks the named bond, though a water may bind the centre too, and which leave the cluster's other bonds whole. So an attack by another of the molecules, on another bond or on a capping group may be faster. Most of that search ran on a quicker network that we taught to copy the potential, which then refined the lowest. All structures are closed shells, so no path by way of radicals, or of the solid's own electrons and holes, was searched.", "structures_and_vibrations": "B3LYP-D4 in PySCF, in a C-PCM continuum of water with SMD's radii (but at least 2 Å for metals), then converged the lowest candidates, followed each saddle downhill to both its ends by relaxations in short steps, and gave the vibrations, by differences of its forces. Its basis is def2-SVP on H to F, and def2-TZVP on heavier atoms without the main groups' f functions, with diffuse functions on N, chalcogens and halogens. Every structure, vibration and energy here is from DFT or beyond. ", "energies": "Final energies are single points by PySCF, in the def2-TZVPD basis with density fitting, in SMD's continuum of water at 25 °C, with SMD18's radii for Br and I and at least 2 Å for each metal. Elements past Kr have def2's scalar-relativistic core potentials, and there is no other relativity, no spin–orbit coupling and no counterpoise correction. The second continuum is C-PCM, with 1.2 times the van der Waals radii (1.32 Å for H, and at least 2.4 Å for metals) and no surface tensions. The values in a vacuum are on the same structures. There most ions with two or more negative charges don't bind their last electrons, which only the basis holds in. CCSD(T) is a composite estimate of its basis limit in a vacuum, with ωB97M-V's solvation energy added: Hartree–Fock in quadruple zeta, MP2's correlation extrapolated from triple and quadruple zeta (both by PySCF), and Psi4's DLPNO-CCSD(T) less its local MP2 in triple zeta, with its normal cut-offs, but for a tight one on pairs and looser ones on triples. The bases are jun-cc-pV(n+d)Z for H, B to F and Al to Cl, cc-pwCVnZ for the d block, and aug-cc-pwCVnZ less its highest diffuse shell for the heavier p block, with core potentials from Cu on. The d block's outer cores and the heavier p block's d shells are correlated, and other cores are frozen. On 14 small reactions of ours, the local approximation was 0.014 eV (0.6% of their mean size) from canonical CCSD(T) on average, and at most 0.04 eV (3%), and bound every complex a little too weakly.", "charges_and_bond_orders": "Charges, Wiberg's bond orders (both in intrinsic atomic orbitals) and frontier levels are ωB97M-V's in SMD. Atoms are numbered by their lines in that point's own structure, and angles are in degrees.", "free_energies": "A free energy adds to each method's energy the zero-point and thermal terms of a rigid rotor and harmonic oscillator, with Grimme's free-rotor entropy for soft modes, at 1 mol/L. Each state is the lowest arrangement that was found for it, with no symmetry number or entropy of conformers, so values are for one bond. Changes of conformer and of hydrogen bonds, the moves of protons away from an intermediate's centre or within the reactants' and products' complexes, and a metal's uptake of water are all taken to be fast.", "barriers_and_rates": "The barrier is the largest rise in free energy along the path, from the separate reactants, their complex, or any intermediate that is reached before that rise's top. B3LYP-D4, with estimated thermal terms, judges which minima off the path are so reached. But where such a minimum seemed deep enough to raise the barrier, and its way in lay within about 30 kJ/mol of that top, ωB97M-V at 25 °C settles it for all methods. Every method's barrier is along the path that is lowest by ωB97M-V, which needn't be its own lowest. Rates are Eyring's, with no tunnelling or recrossing. The continuum is that of pure water at 25 °C at every temperature, which is a rough stand-in for a hot or concentrated bath, and its own entropy is counted in the energy. Bringing molecules together costs a gas's entropy here, so a barrier from the separate reactants probably grows too fast with temperature, by roughly 15 kJ/mol in 100 K, and these rates give no reliable activation energy."}, "known_errors": "These calculations missed their check against measurements, in every method. On 31 measured rates of molecules in water, ωB97M-V's barriers are 13 kJ/mol (17%) off on average, which is over a hundredfold in rate. It orders 49 of 53 clearly different pairs of molecules' rates rightly, but its differences are about as far off as the measured ones are large. Against 19 etch rates of Si, Ge and their compounds, each taken as one site's barrier, it's 27 kJ/mol (30%) off, and orders only 16 of 21 clear pairs rightly, so it doesn't predict selectivities. Its 22 activation energies are 30 kJ/mol (51%) too low on average. No molecule tested an oxidation, fluoride's attack on Si, or any bond of Si or Ge but Si–O, and nothing tested HfO₂, ZrO₂, a low-k film or any III–V compound but AlN. For Si–Si and Si–H bonds, ωB97M-V's barriers are 4 kJ/mol (5%) off on average against five etch rates of silicon, in baths with no oxidant. In our own tests, three new searches in place of the one, with an earlier and less thorough way of following them up, moved 102 barriers by 4 kJ/mol (6%) on average, 13 of them by over 10, and by at most 26. Converging and vibrating the structures again in a triple-zeta basis on every atom moved 21 smaller cases' barriers by 1.2 kJ/mol (1.4%) on average, and by at most 4. The forces leave out the grid's response. Adding it, on a finer grid, moved 34 structures' free energies by 0.3 kJ/mol on average (0.4% of a typical barrier), and by at most 3.", "separate_reactants": {"about": "The zero of every level is the cluster alone at 1 mol/L, and the etchant together with its waters at 1 mol/L, each in the continuum. The etchant's waters are arranged as in a further search, for forms with fewer hydrogen bonds, whose softer vibrations lower the free energy. ", "cluster": {"centre": "Si2", "centre's_charge": 1.69, "centre's_neighbours": [{"atoms": "Si2–Si5", "group": "Si(F)(F)(F), which leaves", "length_ang": 2.329, "bond_order": 0.83, "charge": 1.69}, {"atoms": "Si2–F1", "group": "F", "length_ang": 1.587, "bond_order": 0.66, "charge": -0.56, "hydrogen_bonds_accepted": 0, "angle_from_the_leaving_atom": 111}, {"atoms": "Si2–F3", "group": "F", "length_ang": 1.587, "bond_order": 0.66, "charge": -0.56, "hydrogen_bonds_accepted": 0, "angle_from_the_leaving_atom": 111}, {"atoms": "Si2–F4", "group": "F", "length_ang": 1.587, "bond_order": 0.66, "charge": -0.56, "hydrogen_bonds_accepted": 0, "angle_from_the_leaving_atom": 111}], "highest_filled_eV": -12.473, "lowest_empty_eV": 0.838, "imaginary_modes_counted_as_real_per_cm": ["28i"]}, "etchant_with_its_waters": {"molecules": "HF₂⁻ + 3 H₂O", "highest_filled_eV": -11.33, "imaginary_modes_counted_as_real_per_cm": ["52i"]}}, "mechanism": "associative: the centre takes a new group, and the bond breaks afterwards", "lowest_path_found": [{"point": "the reactants' complex", "molecules": "Si₂F₆ + HF₂⁻ + 3 H₂O", "free_energy_at_25_C_kJ_per_mol": {"ωB97M-V": -17.7, "PBE0-D3(BJ)": -4.4, "r²SCAN-D4": -18.3, "LC-ωPBE-D3(BJ)": -4.5, "ωB97M-V in C-PCM": -18.1}, "energy_without_thermal_terms_by_ωB97M-V_kJ_per_mol": -84.1, "centre": "Si2", "centre's_charge": 1.62, "centre's_neighbours": [{"atoms": "Si2–Si5", "group": "Si(F)(F)(F), which leaves", "length_ang": 2.285, "bond_order": 0.84, "charge": 1.61}, {"atoms": "Si2–F1", "group": "F", "length_ang": 1.597, "bond_order": 0.64, "charge": -0.57, "hydrogen_bonds_accepted": 0, "angle_from_the_leaving_atom": 122}, {"atoms": "Si2–F3", "group": "F", "length_ang": 1.611, "bond_order": 0.61, "charge": -0.59, "hydrogen_bonds_accepted": 0, "angle_from_the_leaving_atom": 110}, {"atoms": "Si2–F4", "group": "F", "length_ang": 1.607, "bond_order": 0.62, "charge": -0.58, "hydrogen_bonds_accepted": 0, "angle_from_the_leaving_atom": 112}], "imaginary_modes_counted_as_real_per_cm": ["11i"]}, {"point": "held point 1", "what": "No lower saddle was found for this part, in which Si2–F10 forms. In its place this is the structure relaxed with Si2–F10 held apart, from which DFT falls to the bonded side when it's let go.", "force_left_on_that_bond_eV_per_ang": 0.02, "free_energy_at_25_C_kJ_per_mol": {"ωB97M-V": -12.2, "PBE0-D3(BJ)": -0.2, "r²SCAN-D4": -12.6, "LC-ωPBE-D3(BJ)": 0.6, "ωB97M-V in C-PCM": -17.6}, "energy_without_thermal_terms_by_ωB97M-V_kJ_per_mol": -85.2, "centre": "Si2", "centre's_charge": 1.62, "centre's_neighbours": [{"atoms": "Si2–Si5", "group": "Si(F)(F)(F), which leaves", "length_ang": 2.285, "bond_order": 0.84, "charge": 1.61}, {"atoms": "Si2–F1", "group": "F", "length_ang": 1.598, "bond_order": 0.64, "charge": -0.57, "hydrogen_bonds_accepted": 0, "angle_from_the_leaving_atom": 121}, {"atoms": "Si2–F3", "group": "F", "length_ang": 1.614, "bond_order": 0.61, "charge": -0.59, "hydrogen_bonds_accepted": 0, "angle_from_the_leaving_atom": 110}, {"atoms": "Si2–F4", "group": "F", "length_ang": 1.607, "bond_order": 0.62, "charge": -0.58, "hydrogen_bonds_accepted": 0, "angle_from_the_leaving_atom": 113}, {"atoms": "Si2–F10", "group": "F", "length_ang": 2.429, "bond_order": 0.13, "charge": -0.61, "hydrogen_bonds_accepted": 2, "angle_from_the_leaving_atom": 64}]}, {"point": "intermediate 1", "what": "an adduct", "molecules": "Si₂F₇⁻ + HF + 3 H₂O", "free_energy_at_25_C_kJ_per_mol": {"ωB97M-V": -51.3, "PBE0-D3(BJ)": -42.1, "r²SCAN-D4": -54.5, "LC-ωPBE-D3(BJ)": -40.3, "ωB97M-V in C-PCM": -50.8}, "energy_without_thermal_terms_by_ωB97M-V_kJ_per_mol": -127.9, "centre": "Si2", "centre's_charge": 1.65, "centre's_neighbours": [{"atoms": "Si2–Si5", "group": "Si(F)(F)(F), which leaves", "length_ang": 2.328, "bond_order": 0.81, "charge": 1.55}, {"atoms": "Si2–F1", "group": "F", "length_ang": 1.69, "bond_order": 0.5, "charge": -0.64, "hydrogen_bonds_accepted": 0, "angle_from_the_leaving_atom": 89}, {"atoms": "Si2–F3", "group": "F", "length_ang": 1.721, "bond_order": 0.47, "charge": -0.62, "hydrogen_bonds_accepted": 1, "angle_from_the_leaving_atom": 88}, {"atoms": "Si2–F4", "group": "F", "length_ang": 1.632, "bond_order": 0.59, "charge": -0.6, "hydrogen_bonds_accepted": 0, "angle_from_the_leaving_atom": 117}, {"atoms": "Si2–F10", "group": "F", "length_ang": 1.644, "bond_order": 0.58, "charge": -0.58, "hydrogen_bonds_accepted": 1, "angle_from_the_leaving_atom": 133}]}, {"point": "saddle 1", "what": "Between the two ends of its descents, Si2–F9 forms, H18 moves from O13 to O12 and H19 moves from F9 to O13.", "unstable_mode_per_cm": "75i", "that_mode_mostly_changes": ["Si2–F9"], "free_energy_at_25_C_kJ_per_mol": {"ωB97M-V": -50.5, "PBE0-D3(BJ)": -40.0, "r²SCAN-D4": -52.7, "LC-ωPBE-D3(BJ)": -39.9, "ωB97M-V in C-PCM": -50.1}, "energy_without_thermal_terms_by_ωB97M-V_kJ_per_mol": -123.9, "centre": "Si2", "centre's_charge": 1.66, "centre's_neighbours": [{"atoms": "Si2–Si5", "group": "Si(F)(F)(F), which leaves", "length_ang": 2.336, "bond_order": 0.8, "charge": 1.53}, {"atoms": "Si2–F1", "group": "F", "length_ang": 1.686, "bond_order": 0.51, "charge": -0.64, "hydrogen_bonds_accepted": 0, "angle_from_the_leaving_atom": 89}, {"atoms": "Si2–F3", "group": "F", "length_ang": 1.647, "bond_order": 0.58, "charge": -0.61, "hydrogen_bonds_accepted": 0, "angle_from_the_leaving_atom": 150}, {"atoms": "Si2–F4", "group": "F", "length_ang": 1.717, "bond_order": 0.47, "charge": -0.61, "hydrogen_bonds_accepted": 1, "angle_from_the_leaving_atom": 87}, {"atoms": "Si2–F9", "group": "FH", "length_ang": 2.474, "bond_order": 0.11, "charge": -0.56, "hydrogen_bonds_accepted": 0, "angle_from_the_leaving_atom": 69}, {"atoms": "Si2–F10", "group": "F", "length_ang": 1.64, "bond_order": 0.56, "charge": -0.61, "hydrogen_bonds_accepted": 0, "angle_from_the_leaving_atom": 107}], "other_changing_bonds": [{"atoms": "F9–H19", "length_ang": 1.079, "bond_order": 0.47}, {"atoms": "O13–H19", "length_ang": 1.286, "bond_order": 0.35}], "other_imaginary_modes_counted_as_real_per_cm": ["16i"]}, {"point": "intermediate 2", "what": "an adduct", "molecules": "Si₂F₈²⁻ + H₃O⁺ + 2 H₂O", "free_energy_at_25_C_kJ_per_mol": {"ωB97M-V": -73.3, "PBE0-D3(BJ)": -60.3, "r²SCAN-D4": -72.3, "LC-ωPBE-D3(BJ)": -60.3, "ωB97M-V in C-PCM": -62.1}, "energy_without_thermal_terms_by_ωB97M-V_kJ_per_mol": -162.3, "centre": "Si2", "centre's_charge": 1.71, "centre's_neighbours": [{"atoms": "Si2–Si5", "group": "Si(F)(F)(F), which leaves", "length_ang": 2.404, "bond_order": 0.72, "charge": 1.42}, {"atoms": "Si2–F1", "group": "F", "length_ang": 1.706, "bond_order": 0.48, "charge": -0.65, "hydrogen_bonds_accepted": 0, "angle_from_the_leaving_atom": 88}, {"atoms": "Si2–F3", "group": "F", "length_ang": 1.703, "bond_order": 0.48, "charge": -0.65, "hydrogen_bonds_accepted": 0, "angle_from_the_leaving_atom": 89}, {"atoms": "Si2–F4", "group": "F", "length_ang": 1.681, "bond_order": 0.53, "charge": -0.64, "hydrogen_bonds_accepted": 0, "angle_from_the_leaving_atom": 179}, {"atoms": "Si2–F9", "group": "F", "length_ang": 1.761, "bond_order": 0.42, "charge": -0.6, "hydrogen_bonds_accepted": 1, "angle_from_the_leaving_atom": 90}, {"atoms": "Si2–F10", "group": "F", "length_ang": 1.735, "bond_order": 0.45, "charge": -0.62, "hydrogen_bonds_accepted": 1, "angle_from_the_leaving_atom": 90}]}, {"point": "saddle 2", "what": "Between the two ends of its descents, Si2–Si5 breaks.", "unstable_mode_per_cm": "44i", "that_mode_mostly_changes": ["Si2–Si5"], "free_energy_at_25_C_kJ_per_mol": {"ωB97M-V": -38.3, "PBE0-D3(BJ)": -14.1, "r²SCAN-D4": -22.0, "LC-ωPBE-D3(BJ)": -2.8, "ωB97M-V in C-PCM": -29.2}, "energy_without_thermal_terms_by_ωB97M-V_kJ_per_mol": -120.8, "centre": "Si2", "centre's_charge": 2.07, "centre's_neighbours": [{"atoms": "Si2–Si5", "group": "Si(F)(F)(F), which leaves", "length_ang": 3.81, "bond_order": 0.07, "charge": 0.99}, {"atoms": "Si2–F1", "group": "F", "length_ang": 1.622, "bond_order": 0.6, "charge": -0.6, "hydrogen_bonds_accepted": 0, "angle_from_the_leaving_atom": 173}, {"atoms": "Si2–F3", "group": "F", "length_ang": 1.667, "bond_order": 0.55, "charge": -0.63, "hydrogen_bonds_accepted": 0, "angle_from_the_leaving_atom": 90}, {"atoms": "Si2–F4", "group": "F", "length_ang": 1.636, "bond_order": 0.59, "charge": -0.6, "hydrogen_bonds_accepted": 0, "angle_from_the_leaving_atom": 66}, {"atoms": "Si2–F9", "group": "F", "length_ang": 1.71, "bond_order": 0.5, "charge": -0.59, "hydrogen_bonds_accepted": 1, "angle_from_the_leaving_atom": 82}, {"atoms": "Si2–F10", "group": "F", "length_ang": 1.634, "bond_order": 0.59, "charge": -0.6, "hydrogen_bonds_accepted": 0, "angle_from_the_leaving_atom": 74}]}, {"point": "intermediate 3", "what": "an intermediate with the bond broken and a new group on the centre", "molecules": "SiF₅⁻ + SiF₃⁻ + H₃O⁺ + 2 H₂O", "free_energy_at_25_C_kJ_per_mol": {"ωB97M-V": -50.3, "PBE0-D3(BJ)": -33.6, "r²SCAN-D4": -41.7, "LC-ωPBE-D3(BJ)": -21.2, "ωB97M-V in C-PCM": -42.2}, "energy_without_thermal_terms_by_ωB97M-V_kJ_per_mol": -131.3, "centre": "Si2", "centre's_charge": 2.1, "centre's_neighbours": [{"atoms": "Si2–Si5", "group": "Si(F)(F)(F), which leaves", "length_ang": 4.514, "bond_order": 0, "charge": 1.05}, {"atoms": "Si2–F1", "group": "F", "length_ang": 1.63, "bond_order": 0.6, "charge": -0.59, "hydrogen_bonds_accepted": 0, "angle_from_the_leaving_atom": 75}, {"atoms": "Si2–F3", "group": "F", "length_ang": 1.712, "bond_order": 0.5, "charge": -0.6, "hydrogen_bonds_accepted": 1, "angle_from_the_leaving_atom": 100}, {"atoms": "Si2–F4", "group": "F", "length_ang": 1.625, "bond_order": 0.61, "charge": -0.6, "hydrogen_bonds_accepted": 0, "angle_from_the_leaving_atom": 163}, {"atoms": "Si2–F9", "group": "F", "length_ang": 1.625, "bond_order": 0.61, "charge": -0.59, "hydrogen_bonds_accepted": 0, "angle_from_the_leaving_atom": 47}, {"atoms": "Si2–F10", "group": "F", "length_ang": 1.667, "bond_order": 0.55, "charge": -0.63, "hydrogen_bonds_accepted": 0, "angle_from_the_leaving_atom": 79}]}, {"point": "saddle 3", "what": "Between the two ends of its descents, H14 moves from O12 to O11 and H16 moves from O11 to Si5.", "unstable_mode_per_cm": "365i", "that_mode_mostly_changes": ["Si5–H16", "O11–H16"], "free_energy_at_25_C_kJ_per_mol": {"ωB97M-V": -53.7, "PBE0-D3(BJ)": -41.0, "r²SCAN-D4": -54.0, "LC-ωPBE-D3(BJ)": -29.7, "ωB97M-V in C-PCM": -48.5}, "energy_without_thermal_terms_by_ωB97M-V_kJ_per_mol": -125.3, "note": "By ωB97M-V, with the thermal terms, it lies under a neighbouring minimum, and so is no barrier from that side.", "centre": "Si2", "centre's_charge": 2.1, "centre's_neighbours": [{"atoms": "Si2–Si5", "group": "Si(F)(F)(F), which leaves", "length_ang": 4.364, "bond_order": 0, "charge": 1.24}, {"atoms": "Si2–F1", "group": "F", "length_ang": 1.637, "bond_order": 0.59, "charge": -0.59, "hydrogen_bonds_accepted": 1, "angle_from_the_leaving_atom": 76}, {"atoms": "Si2–F3", "group": "F", "length_ang": 1.696, "bond_order": 0.52, "charge": -0.62, "hydrogen_bonds_accepted": 1, "angle_from_the_leaving_atom": 104}, {"atoms": "Si2–F4", "group": "F", "length_ang": 1.627, "bond_order": 0.61, "charge": -0.6, "hydrogen_bonds_accepted": 0, "angle_from_the_leaving_atom": 160}, {"atoms": "Si2–F9", "group": "F", "length_ang": 1.627, "bond_order": 0.6, "charge": -0.59, "hydrogen_bonds_accepted": 0, "angle_from_the_leaving_atom": 46}, {"atoms": "Si2–F10", "group": "F", "length_ang": 1.67, "bond_order": 0.55, "charge": -0.64, "hydrogen_bonds_accepted": 0, "angle_from_the_leaving_atom": 76}], "other_changing_bonds": [{"atoms": "Si5–H16", "length_ang": 1.939, "bond_order": 0.43}, {"atoms": "O11–H14", "length_ang": 1.048, "bond_order": 0.62}, {"atoms": "O11–H16", "length_ang": 1.135, "bond_order": 0.46}, {"atoms": "O12–H14", "length_ang": 1.488, "bond_order": 0.22}]}, {"point": "the products' complex", "molecules": "SiH₂OF₅⁻ + SiHF₃ + 2 H₂O", "free_energy_at_25_C_kJ_per_mol": {"ωB97M-V": -191.2, "PBE0-D3(BJ)": -155.9, "r²SCAN-D4": -187.5, "LC-ωPBE-D3(BJ)": -165.8, "ωB97M-V in C-PCM": -189.6}, "energy_without_thermal_terms_by_ωB97M-V_kJ_per_mol": -277.5, "centre": "Si2", "centre's_charge": 2.01, "centre's_neighbours": [{"atoms": "Si2–Si5", "group": "SiH(F)(F)(F), which leaves", "length_ang": 3.901, "bond_order": 0, "charge": 1.85}, {"atoms": "Si2–F1", "group": "F", "length_ang": 1.679, "bond_order": 0.52, "charge": -0.65, "hydrogen_bonds_accepted": 0}, {"atoms": "Si2–F3", "group": "F", "length_ang": 1.673, "bond_order": 0.54, "charge": -0.64, "hydrogen_bonds_accepted": 0}, {"atoms": "Si2–F4", "group": "F", "length_ang": 1.683, "bond_order": 0.52, "charge": -0.64, "hydrogen_bonds_accepted": 0}, {"atoms": "Si2–F9", "group": "F", "length_ang": 1.681, "bond_order": 0.53, "charge": -0.65, "hydrogen_bonds_accepted": 0}, {"atoms": "Si2–F10", "group": "F", "length_ang": 1.742, "bond_order": 0.46, "charge": -0.59, "hydrogen_bonds_accepted": 1}, {"atoms": "Si2–O11", "group": "OH₂", "length_ang": 1.906, "bond_order": 0.39, "charge": -0.7, "hydrogen_bonds_accepted": 0}]}], "barrier": {"at_25_C_kJ_per_mol": {"ωB97M-V": 35.0, "PBE0-D3(BJ)": 46.2, "r²SCAN-D4": 50.2, "LC-ωPBE-D3(BJ)": 57.5, "ωB97M-V in C-PCM": 32.9}, "range_over_the_methods_kJ_per_mol": 24.6, "that_range_as_percent_of_ωB97M-V's_barrier": 70, "by_ωB97M-V_it_runs": "from intermediate 2 to saddle 2", "its_parts_by_ωB97M-V_kJ_per_mol": {"energy_in_a_vacuum": -10.5, "the_continuum": 52.0, "zero_point_energy": -3.1, "thermal_enthalpy": 0.1, "minus_T_times_entropy": -3.6}, "the_same_rise_by_the_structures'_B3LYP-D4_kJ_per_mol": 45.4}, "rates": [{"celsius": 25, "barrier_by_ωB97M-V_kJ_per_mol": 35.0, "log10_of_the_rate_per_second_with_1_mol_per_L_of_etchant": {"ωB97M-V": 6.7, "PBE0-D3(BJ)": 4.7, "r²SCAN-D4": 4.0, "LC-ωPBE-D3(BJ)": 2.7, "ωB97M-V in C-PCM": 7.0}}, {"celsius": 80, "barrier_by_ωB97M-V_kJ_per_mol": 34.9, "log10_of_the_rate_per_second_with_1_mol_per_L_of_etchant": {"ωB97M-V": 7.7, "PBE0-D3(BJ)": 6.0, "r²SCAN-D4": 5.4, "LC-ωPBE-D3(BJ)": 4.4, "ωB97M-V in C-PCM": 8.0}}], "net_reaction": {"about": "That bond's reaction with the neutral reagent, between separate molecules in the continuum with no explicit water, each at 1 mol/L but for water, which is pure. Against eight measured equilibria, ωB97M-V's net reactions are 28 kJ/mol (109%) too favourable for the four in which HF replaces a borate's OH, and 6 (47%) off on average for the rest. Against the NBS tables (Wagman et al., J. Phys. Chem. Ref. Data 11, Suppl. 2, 1982), ωB97M-V in SMD hydrates a lone HF 14 kJ/mol (43%) too weakly, and a water 4 kJ/mol (16%) too strongly, which by itself makes the side with HF too high.", "smiles": "F + F[Si](F)(F)[Si](F)(F)F >> F[SiH](F)F + F[Si](F)(F)F", "free_energy_at_25_C_kJ_per_mol": {"ωB97M-V": -167.1, "PBE0-D3(BJ)": -149.0, "r²SCAN-D4": -165.8, "LC-ωPBE-D3(BJ)": -150.9, "CCSD(T)": -169.9, "ωB97M-V in C-PCM": -168.6}, "energy_without_thermal_terms_by_ωB97M-V_kJ_per_mol": -159.5}, "other_saddles_or_held_points": {"about": "These are the structures' own B3LYP-D4 energies, with no thermal terms, above the reactants' complex. None is on the paths above.", "list": [{"between": ["intermediate 2", "a side reaction's product"], "is_a_saddle": true, "energy_kJ_per_mol": -18.5, "changing_bonds_ang": ["Si–F 2.14", "Si–F 2.05"]}, {"between": ["intermediate 1", "a side reaction's product"], "is_a_saddle": true, "energy_kJ_per_mol": -5.4, "changing_bonds_ang": ["Si–F 2.45", "Si–F 2.45"]}, {"between": ["an adduct", "a side reaction's product"], "is_a_saddle": true, "energy_kJ_per_mol": -0.4, "changing_bonds_ang": ["Si–F 2.44", "Si–F 2.50"]}, {"between": ["an adduct", "a side reaction's product"], "is_a_saddle": false, "energy_kJ_per_mol": 7.9, "changing_bonds_ang": ["Si–F 3.68"]}]}, "starts_in_the_search": 8309, "series": ["SiF₃ bound to a substituted Si, in which what changes is the group that leaves", "SiF₃–SiF₃ with each etchant"], "structures_ang": {"the separate cluster": ["F 0.834 2.094 0.349", "Si 0.911 0.518 0.508", "F 0.963 0.189 2.059", "F 2.277 0.031 -0.137", "Si -0.911 -0.517 -0.508", "F -0.817 -2.096 -0.377", "F -0.982 -0.163 -2.053", "F -2.276 -0.056 0.158"], "the reactants' complex": ["F -1.744 0.122 1.309", "Si -1.197 1.297 0.375", "F -1.313 2.609 1.304", "F -2.357 1.566 -0.704", "Si 0.868 1.188 -0.597", "F 1.850 -0.067 -0.474", "F 1.778 2.435 -0.131", "F 0.754 1.450 -2.182", "F -0.262 -2.651 0.058", "F -0.718 -0.648 -1.068", "O 0.866 0.777 2.044", "O -1.816 -0.527 -3.523", "O 1.109 -1.918 2.332", "H -0.468 -1.787 -0.443", "H 1.031 -0.188 2.198", "H 1.664 1.237 2.343", "H -1.314 0.156 -3.991", "H -1.404 -0.565 -2.630", "H 2.019 -2.243 2.253", "H 0.654 -2.244 1.527"], "held point 1": ["F -1.484 0.105 1.520", "Si -1.633 1.069 0.254", "F -1.934 2.507 0.922", "F -3.061 0.727 -0.400", "Si 0.038 1.270 -1.292", "F 1.364 0.376 -1.302", "F 0.577 2.786 -1.391", "F -0.572 1.066 -2.772", "F -2.421 -1.917 -2.523", "F -0.978 -0.972 -0.889", "O 0.876 1.611 1.168", "O 2.123 -0.657 1.942", "O 0.504 -2.471 0.713", "H -1.817 -1.515 -1.838", "H 1.401 0.820 1.465", "H 1.499 2.352 1.133", "H 3.010 -0.739 1.560", "H 1.581 -1.351 1.484", "H 0.977 -3.115 0.166", "H -0.052 -1.952 0.081"], "intermediate 1": ["F -0.883 -2.765 -1.379", "Si 0.325 -1.763 -0.751", "F 1.479 -0.654 -0.120", "F 1.482 -2.894 -0.971", "Si -0.023 -0.278 -2.510", "F -1.391 -0.376 -3.350", "F 1.078 -0.625 -3.656", "F 0.253 1.291 -2.285", "F -1.806 0.331 -0.723", "F -0.331 -1.898 0.750", "O -0.927 -0.239 2.958", "O -1.080 1.698 1.078", "O 1.551 2.028 0.553", "H -1.046 1.077 1.854", "H -0.126 1.924 0.903", "H -0.181 -0.147 3.572", "H 1.671 1.083 0.330", "H -1.483 0.956 0.078", "H 2.078 2.167 1.354", "H -0.641 -0.916 2.316"], "saddle 1": ["F 1.376 2.620 1.362", "Si 0.246 1.880 0.352", "F 1.451 1.440 -0.681", "F -0.825 0.869 -0.529", "Si -1.068 1.431 2.230", "F -1.863 0.024 2.230", "F -2.266 2.496 2.484", "F -0.309 1.433 3.656", "F 1.001 -0.196 1.466", "F -0.317 3.271 -0.311", "O -0.337 -0.372 -2.923", "O 0.712 -2.635 -1.836", "O 0.163 -2.274 0.710", "H 0.390 -1.817 -2.298", "H -0.805 -2.278 0.784", "H 0.284 0.152 -3.452", "H 1.671 -2.648 -1.976", "H 0.372 -2.417 -0.268", "H 0.610 -1.135 1.107", "H -0.485 0.155 -2.109"], "intermediate 2": ["F 0.693 2.977 -1.234", "Si -0.511 2.161 -0.342", "F -1.739 2.739 -1.371", "F -0.692 3.465 0.703", "Si -0.211 0.300 -1.834", "F -0.418 0.620 -3.421", "F -1.153 -1.021 -1.656", "F 1.276 -0.406 -1.872", "F 0.745 1.508 0.704", "F -1.686 1.257 0.558", "O 2.137 -2.246 0.104", "O 0.909 -0.796 1.820", "O -1.603 -1.144 1.750", "H 1.395 -1.416 1.157", "H -0.096 -1.053 1.824", "H 1.936 -1.790 -0.735", "H 1.761 -3.136 0.008", "H 0.919 0.125 1.419", "H -1.774 -0.298 1.276", "H -1.887 -1.845 1.142"], "saddle 2": ["F -2.490 1.752 -2.695", "Si -1.595 0.505 -2.169", "F -1.207 -0.055 -3.690", "F -0.043 0.979 -1.963", "Si 0.640 -2.157 -0.607", "F 1.401 -3.645 -0.825", "F 0.332 -2.402 1.063", "F 2.097 -1.296 -0.331", "F -1.856 0.896 -0.525", "F -2.546 -0.803 -1.939", "O 2.243 1.313 0.448", "O -0.232 -0.487 2.916", "O -0.123 1.503 1.345", "H 2.282 0.395 0.104", "H 2.410 1.885 -0.319", "H 0.838 1.468 0.951", "H -0.080 -1.251 2.318", "H -1.111 -0.627 3.302", "H -0.760 1.316 0.604", "H -0.201 0.712 2.013"], "intermediate 3": ["F 0.116 0.849 2.512", "Si -0.459 -0.671 2.376", "F 1.115 -1.196 1.952", "F -0.407 -1.660 3.664", "Si -1.703 1.367 -1.455", "F -1.589 -0.135 -2.251", "F -2.462 2.172 -2.715", "F -3.094 1.005 -0.595", "F -0.994 -1.216 0.943", "F -1.990 -0.158 2.788", "O 1.235 1.978 -0.042", "O 2.147 -0.361 -0.326", "O 0.829 -1.466 -2.207", "H 1.806 0.629 -0.252", "H 0.673 -2.405 -2.017", "H 0.331 1.921 -0.470", "H 1.613 -0.820 -1.087", "H 1.855 -0.785 0.522", "H -0.061 -1.057 -2.249", "H 1.040 2.011 0.911"], "saddle 3": ["F 0.149 0.868 2.500", "Si -0.448 -0.649 2.355", "F 1.121 -1.212 2.044", "F -0.525 -1.623 3.656", "Si -1.618 1.315 -1.363", "F -1.655 -0.157 -2.152", "F -2.239 2.250 -2.577", "F -2.983 1.145 -0.450", "F -0.918 -1.187 0.892", "F -1.988 -0.080 2.665", "O 1.099 1.893 -0.052", "O 2.249 -0.345 -0.349", "O 0.811 -1.571 -2.319", "H 1.616 0.993 -0.201", "H 0.685 -2.517 -2.147", "H 0.084 1.736 -0.536", "H 1.747 -0.820 -1.061", "H 1.979 -0.781 0.483", "H -0.086 -1.190 -2.294", "H 0.920 1.933 0.908"], "the products' complex": ["F 1.947 1.309 -0.416", "Si 0.415 1.838 0.023", "F 0.239 2.809 -1.328", "F -1.126 2.184 0.606", "Si -2.632 -0.523 -0.578", "F -1.912 -1.535 -1.577", "F -4.109 -1.134 -0.427", "F -2.016 -0.720 0.880", "F 1.075 3.077 0.948", "F -0.256 0.478 -0.835", "O 0.575 0.687 1.534", "O 2.005 -1.463 1.303", "O 1.348 -1.711 -1.322", "H 1.172 -0.135 1.448", "H 0.769 -2.461 -1.527", "H -0.286 0.374 1.857", "H 1.862 -1.671 0.344", "H 2.956 -1.298 1.394", "H 0.749 -0.937 -1.264", "H -2.773 0.832 -1.063"]}, "run_times": ["search by a learned potential (OrbMol-v2) plus a model of solvation, 2 runs (12 to 20 atoms): 333 to 1,169 s each on 16 vCPUs (AMD EPYC).", "convergence of saddles, with the descents to their ends, by B3LYP-D4 in C-PCM water, in PySCF, 17 runs (20 atoms): 62 to 1,391 s each on 8 vCPUs (AMD EPYC, Intel Xeon).", "relaxation of the lowest candidates by B3LYP-D4 in C-PCM water, in PySCF, 6 runs (20 atoms): 52 to 488 s each on 8 vCPUs (AMD EPYC, Intel Xeon).", "vibrations by B3LYP-D4 in C-PCM water, in PySCF, 9 runs (20 atoms): 449 to 700 s each on 16 vCPUs (AMD EPYC, Intel Xeon).", "def2-TZVPD single points in PySCF, in four functionals in SMD water, and in ωB97M-V also in C-PCM and a vacuum, 16 runs (2 to 20 atoms): 11 to 1,032 s each on 4 vCPUs (AMD EPYC, Intel Xeon).", "search by a learned potential (OrbMol-v2) plus a model of solvation, 4 runs (2 to 8 atoms): 11 to 22 s each on 4 vCPUs (AMD EPYC, Intel Xeon).", "relaxation of the lowest candidates by B3LYP-D4 in C-PCM water, in PySCF, 5 runs (2 to 12 atoms): 12 to 105 s each on 4 vCPUs (AMD EPYC, Intel Xeon).", "vibrations by B3LYP-D4 in C-PCM water, in PySCF, 5 runs (2 to 12 atoms): 7 to 212 s each on 4 vCPUs (AMD EPYC, Intel Xeon)."]}